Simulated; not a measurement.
{"formula": "FeBe12", "space_group": "I4/mmm", "property": "altermagnetism and spin splitting", "method": {"name": "r²SCAN", "program": "dft", "known_error": "Its classing of a given order agreed with a second analysis for all 137 antiferromagnets in our tests, so it is as sure as the calculated order and structure."}, "notes": ["The remaining notes are on the crystal's structure and ground state.", "r²SCAN puts the magnetic metals Cr, Fe and Co too low in energy beside many of their compounds, so one that has been made can seem unstable, most of all where that element is among its competing phases.", "A non-collinear magnetic order, of which none was calculated, may be lower.", "r²SCAN can give a metal moments that are too large, or that the real one lacks, and can choose the wrong order."], "structure": {"cell": {"a": 7.181, "c": 4.101}, "sites": [["Fe", "2a", 0, 0, 0], ["Be", "8f", 0.25, 0.25, 0.25], ["Be", "8i", 0.3457, 0, 0], ["Be", "8j", 0.2877, 0.5, 0]], "relaxed_in": "r²SCAN", "starting_structure": "a calculated one from the Materials Project"}, "values": {"is_altermagnet": false, "largest_spin_moment_within_a_sphere_μB": 2.2}, "ground_state": {"method": "r²SCAN", "program": "dft", "energy_above_hull_meV_per_atom": 45, "magnetic_order": "antiferromagnetic"}, "notes_on_the_results": {"notes": ["In the calculated order, spins are opposed in all of the Fe–Fe pairs at 4.10 Å and in half at 5.48 Å. The real crystal's pattern can be another.", "It isn't an altermagnet, since a translation takes one spin's atoms to the other's, which makes the two spins' bands the same at every k-point. None of the orders that were searched is one."]}}